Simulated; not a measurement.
{"formula": "C4H4O3N2", "space_group": "P-1", "property": "electric field gradients and quadrupole couplings", "method": {"name": "r²SCAN+rVV10", "program": "dft", "known_error": "In our tests on 74 crystals, 83 quadrupole couplings of various elements lay typically 10% from the measured ones, and within 25% four times in five, though small ones can be far off."}, "notes": ["The gradients are for atoms at rest. Vzz is the tensor's principal value of largest size. A coupling is the size of eQVzz/h, for the isotope's tabulated quadrupole moment Q (Stone, IAEA, INDC(NDS)-0833, 2021). A site's number counts its element's sites in the structure's order.", "Our tests had no ²H, and no ¹⁴N in a molecule. Where water or a CH₃, NH₃ or NH₄ group turns, a measured coupling is an average, and can be far smaller.", "The remaining notes are on the crystal's structure and ground state.", "In a crystal of molecules, the gap in r²SCAN+rVV10 was typically 35 to 45% narrower than by G₀W₀ in our tests."], "caution": "Some of these results are doubtful; see the notes after them.", "values": {"sites": {"C1": {"Vzz_1e21_V_per_m2": -2.81, "asymmetry": 0.16}, "C2": {"Vzz_1e21_V_per_m2": 2.79, "asymmetry": 0.94}, "C3": {"Vzz_1e21_V_per_m2": -2.24, "asymmetry": 0.82}, "C4": {"Vzz_1e21_V_per_m2": 1.84, "asymmetry": 0.5}, "H1": {"Vzz_1e21_V_per_m2": 2.78, "asymmetry": 0.08, "isotope": "2H", "quadrupole_coupling_size_MHz": 0.192, "highest_NQR_line_MHz": 0.148}, "H2": {"Vzz_1e21_V_per_m2": 2.6, "asymmetry": 0.2, "isotope": "2H", "quadrupole_coupling_size_MHz": 0.18, "highest_NQR_line_MHz": 0.144}, "H3": {"Vzz_1e21_V_per_m2": 2.57, "asymmetry": 0.23, "isotope": "2H", "quadrupole_coupling_size_MHz": 0.177, "highest_NQR_line_MHz": 0.143}, "H4": {"Vzz_1e21_V_per_m2": 3.46, "asymmetry": 0.12, "isotope": "2H", "quadrupole_coupling_size_MHz": 0.239, "highest_NQR_line_MHz": 0.187}, "O1": {"Vzz_1e21_V_per_m2": -13.3, "asymmetry": 0.51, "isotope": "17O", "quadrupole_coupling_size_MHz": 8.21, "highest_NQR_line_MHz": 2.35}, "O2": {"Vzz_1e21_V_per_m2": 15.6, "asymmetry": 0.7, "isotope": "17O", "quadrupole_coupling_size_MHz": 9.68, "highest_NQR_line_MHz": 2.69}, "O3": {"Vzz_1e21_V_per_m2": 12.1, "asymmetry": 0.8, "isotope": "17O", "quadrupole_coupling_size_MHz": 7.47, "highest_NQR_line_MHz": 2.04}, "N1": {"Vzz_1e21_V_per_m2": -5.57, "asymmetry": 0.56, "Vzz_axis": "at 90° to the line to its nearest atom, an H", "isotope": "14N", "quadrupole_coupling_size_MHz": 2.75, "highest_NQR_line_MHz": 2.45}, "N2": {"Vzz_1e21_V_per_m2": -5.68, "asymmetry": 0.61, "Vzz_axis": "at 90° to the line to its nearest atom, an H", "isotope": "14N", "quadrupole_coupling_size_MHz": 2.81, "highest_NQR_line_MHz": 2.53}}}, "structure": {"cell": {"a": 4.482, "b": 7.031, "c": 7.173, "alpha": 88.12, "beta": 83.51, "gamma": 86.02}, "sites": [["C", "2i", 0.0495, 0.0615, 0.2032], ["C", "2i", 0.072, 0.4031, 0.2054], ["C", "2i", 0.182, 0.2199, 0.1319], ["C", "2i", 0.3181, 0.7567, 0.5954], ["H", "2i", 0.1265, 0.9191, 0.1596], ["H", "2i", 0.2738, 0.4688, 0.6146], ["H", "2i", 0.2953, 0.0468, 0.6146], ["H", "2i", 0.4946, 0.3345, 0.9662], ["O", "2i", 0.1898, 0.5541, 0.159], ["O", "2i", 0.4149, 0.2095, -0.0033], ["O", "2i", 0.4538, 0.2545, 0.5222], ["N", "2i", 0.1793, 0.5983, 0.6644], ["N", "2i", 0.1939, 0.9244, 0.663]], "relaxed_in": "r²SCAN+rVV10", "starting_structure": "a measured one from the Crystallography Open Database"}, "ground_state": {"method": "r²SCAN+rVV10", "program": "dft", "energy_above_hull_meV_per_atom": 127, "magnetic_order": "none"}, "notes_on_the_results": {"notes": ["By Löwdin's projections, N1's p orbital along the axis of Vzz holds 1.54 electrons, and the two across it 1.26 each on average; N2's p orbital along the axis of Vzz holds 1.53 electrons, and the two across it 1.25 each on average. These counts move charge from anions to cations, so they compare only between sites with like neighbours, and to about 0.03 electron. In our tests such counts followed large changes of a gradient, but not always those of about 10%.", "Where the asymmetry is near 1, Vzz's sign and axis say little.", "The remaining notes are on the crystal's structure and ground state.", "Its volume ends 5% smaller than in the measured structure from which it began. The calculation leaves out thermal and zero-point expansion.", "Another structure of this formula, a measured one (COD 4505326) in space group P2_1/c, made of separate C₄H₄O₃N₂ molecules whose atoms are bonded differently, lies 24 meV per atom below the crystal."]}, "run_times": {"this_property": ["r²SCAN+rVV10 single point with electric field gradients (26 atoms, 192 k-points): 12 s on 16 vCPUs (AMD EPYC).", "r²SCAN+rVV10 single point (26 atoms, 192 k-points): 16 s on 16 vCPUs (AMD EPYC).", "Together these used 7.5 vCPU-minutes."]}}